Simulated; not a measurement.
{"reaction": "RhCp(C2H4)(CO) → RhCp(CO) + C2H4", "what": "Loss of C2H4 from carbonyl(cyclopentadienyl)(ethylene)rhodium as a neutral molecule, in the gas", "ligands": {"Cp": "cyclopentadienyl", "C2H4": "ethylene", "CO": "carbonyl"}, "about": "Each species is calculated as one uncharged molecule in vacuum, in its lowest form found, whatever its form in a real solid, liquid or vapour. Molecules are chosen to fill series, and some have never been made.", "series": ["Loss of C2H4 from MCp(C2H4)(CO) as a neutral molecule, in the gas", "Loss of L from RhCp(CO)L as a neutral molecule, in the gas"], "method": {"program": "The DFT code, in Gaussian basis sets, with all electrons and scalar relativity (X2C).", "structures": "Shapes, conformers and spins were searched with the learned potential OrbMol-v2. The lowest few of each spin were then relaxed in PBE0-D3(BJ), which also gave the harmonic vibrations. That used x2c-TZVPPall on C and H, and the energies' basis on other atoms.", "energies": "Single points on those structures, each with a search for lower electronic states, in x2c-TZVPPall (quadruple zeta from K on) with added diffuse functions, and with no counterpoise correction. Open shells are unrestricted, and so is a singlet where that lowers it. Each species has the spin that is lowest in ωB97M-V, which is the main method. ωB97M(2) is a double hybrid. Its second-order term can fail badly for a partly filled d shell, above all in the first row.", "CCSD(T)": "On restricted Hartree–Fock orbitals, in x2c-TZVPPall, plus MP2's change on going to x2c-QZVPPall with added diffuse functions. Hf to Hg instead have cc-pwCVTZ-PP and cc-pwCVQZ-PP, with core potentials. The valence is correlated, with any shells just under it, and the rest is frozen. It isn't extrapolated to a complete basis.", "thermal_terms": "An ideal gas at 1 bar, of rigid rotors with PBE0-D3(BJ)'s unscaled harmonic vibrations. The entropy of modes under about 100 cm⁻¹ is damped by Grimme's formula. Only one conformer counts, so entropies and free energies of floppy molecules are rough. All the methods share these terms, and the spin–orbit shift.", "charges_and_bond_orders": "Intrinsic charges and spin populations come from the DFT code's own form of intrinsic atomic orbitals, and bond orders are Wiberg–Mayer indices in similar orbitals.", "spin_orbit_coupling": "Its shift is that of self-consistent two-component PBE0, in a triple-zeta basis with spin–orbit core potentials on heavy atoms. A light degenerate radical has its first-order lowering instead, and a free F, Cl or Br atom has its hydride's shift plus that lowering (an atom's from the DFT code's built-in PBE atom)."}, "check_against_measurements": "This reaction counts as unchecked, as the check had too few cases like it. On 25 measured binding enthalpies of neutral ligands (mostly CO on transition metals, and amines and ethers on group 13), ωB97M-V is off by a mean of 13 kJ/mol (12%), and misses the marks that were set beforehand.", "check_of_the_search": "Of 139 random reactions that were searched again, with 2.5 times the effort and other random starts, 0 of 263 species and 2 of 32 saddles came out over 4 kJ/mol lower. The largest fall in a barrier was 41 kJ/mol (13%). The reaction enthalpies moved by a mean of 0.1 kJ/mol (0.04%). That leaves out 1 whose repeat hadn't ended.", "doubts": ["Some of these results are doubtful; see the notes after them."], "products_less_reactants": {"enthalpy_at_298_K_kJ_per_mol": {"ωB97M-V": 188.7, "PBE0-D3(BJ)": 203.9, "r²SCAN-D4": 211.4, "ωB97M(2)": 213.8, "CCSD(T)": 206.5}, "agreement": "The 5 values agree on its sign. They span 25 kJ/mol, or 13% of ωB97M-V's.", "its_parts_kJ_per_mol": {"ωB97M-V electronic energy": 198.8, "spin–orbit shift": -0.8, "PBE0-D3(BJ) zero-point energy": -13.3, "heating to 298 K": 4.0}, "PBE0-D3(BJ)_entropy_at_298_K_J_per_mol_K": 171, "ωB97M-V_Gibbs_energy_at_1_bar_kJ_per_mol": {"298 K": 138, "500 K": 103, "700 K": 69}, "D3(BJ)_dispersion's_part_of_PBE0's_value_kJ_per_mol": 15.2}, "the_broken_bond_in_PBE0-D3(BJ)": {"ligand": "C2H4", "binds": "by 2 of its 2 possible donor atoms", "distances_Å": {"Rh–C": [2.116, 2.118]}, "sum_of_those_bonds'_orders": 1.07, "ligand's_intrinsic_charge_e": -0.17, "ligand's_Bader_charge_e": -0.11, "electronic_energy_to_part_the_unrelaxed_fragments_kJ_per_mol": 268, "their_relaxation_afterwards_kJ_per_mol": {"the rest": -5, "the ligand": -48}}, "ceilings_on_the_rate": {"method": "A rough ceiling, as no path was searched: the equilibrium constant, times the rate at which the two products would rejoin if every collision of hard spheres 5 Å across did so, and at most kT/h. A barrier to rejoining, a change of spin or the need to line up makes the real rate lower, perhaps by powers of ten. It's the forward rate alone, in the high-pressure limit, so a small molecule at a reactor's pressure can be far slower, and a surface far faster. The rates aren't checked against measurements, and an error of 10 kJ/mol changes one 8-fold at 300 °C. The methods share their entropies, whose error can be tenfold too, and isn't in the spread.", "200 °C": {"log10_of_the_rate_per_s": {"ωB97M-V": -2.0, "PBE0-D3(BJ)": -3.7, "r²SCAN-D4": -4.5, "ωB97M(2)": -4.8, "CCSD(T)": -4.0}, "spread_across_methods_in_powers_of_ten": 2.8, "in_ωB97M-V": {"set_by": "the products' parting", "ΔH_kJ_per_mol": 188, "log10_of_the_prefactor_of_exp(−ΔH/RT)_per_s": 18.7}}, "300 °C": {"log10_of_the_rate_per_s": {"ωB97M-V": 1.6, "PBE0-D3(BJ)": 0.2, "r²SCAN-D4": -0.5, "ωB97M(2)": -0.7, "CCSD(T)": 0.0}, "spread_across_methods_in_powers_of_ten": 2.3, "in_ωB97M-V": {"set_by": "the products' parting", "ΔH_kJ_per_mol": 186, "log10_of_the_prefactor_of_exp(−ΔH/RT)_per_s": 18.6}}, "400 °C": {"log10_of_the_rate_per_s": {"ωB97M-V": 4.1, "PBE0-D3(BJ)": 2.9, "r²SCAN-D4": 2.3, "ωB97M(2)": 2.2, "CCSD(T)": 2.7}, "spread_across_methods_in_powers_of_ten": 1.9, "in_ωB97M-V": {"set_by": "the products' parting", "ΔH_kJ_per_mol": 185, "log10_of_the_prefactor_of_exp(−ΔH/RT)_per_s": 18.5}}}, "species": [{"species": "RhCp(C2H4)(CO)", "name": "carbonyl(cyclopentadienyl)(ethylene)rhodium", "formula": "C8H9ORh", "spin": "singlet", "spins_tried": ["singlet", "triplet"], "starts_relaxed": {"by the learned potential": 38, "by DFT, until clearly higher": 2}, "in_PBE0-D3(BJ)": {"bonds_to_the_centre": [{"ligand": "Cp", "count": 1, "binds": "by 5 of its 5 possible donor atoms", "distances_Å": {"Rh–C": [2.23, 2.241, 2.264, 2.274, 2.285]}, "sum_of_those_bonds'_orders": 1.0, "ligand's_intrinsic_charge_e": -0.38}, {"ligand": "C2H4", "count": 1, "binds": "by 2 of its 2 possible donor atoms", "distances_Å": {"Rh–C": [2.116, 2.118]}, "sum_of_those_bonds'_orders": 1.07, "ligand's_intrinsic_charge_e": -0.17}, {"ligand": "CO", "count": 1, "distances_Å": {"Rh–C": 1.825}, "bond_order": 1.09, "relaxed_force_constant_N_per_m": 344, "ligand's_intrinsic_charge_e": -0.1}], "angles_degrees": {"C–Rh–C2H4": [90], "C–Rh–Cp": [136], "C2H4–Rh–Cp": [134]}, "centre's_charge_e": {"intrinsic": 0.66, "Bader": 0.49}, "dipole_moment_D": 2.03, "highest_filled_level_eV": -5.89, "orbital_gap_eV": 5.17, "zero_point_energy_kJ_per_mol": 387.1, "entropy_at_298_K_J_per_mol_K": 413, "strongest_harmonic_infrared_bands_[cm⁻¹,km/mol]": [[580, 31], [808, 80], [1229, 32], [2088, 884], [3142, 22]], "atoms_Å": "Rh 0.000 0.000 0.000; C 0.967 -2.000 -0.435; C 1.979 -1.050 -0.063; C 1.760 -0.668 1.276; C 0.569 -1.317 1.708; C 0.117 -2.182 0.668; H 0.887 -2.493 -1.391; H 2.791 -0.720 -0.693; H 2.357 0.021 1.850; H 0.122 -1.225 2.686; H -0.747 -2.826 0.708; C -1.952 0.612 0.549; C -1.011 1.540 1.042; H -2.585 0.870 -0.291; H -2.374 -0.133 1.213; H -0.715 1.506 2.084; H -0.915 2.516 0.584; C -0.135 0.965 -1.543; O -0.241 1.589 -2.498"}}, {"species": "RhCp(CO)", "name": "carbonyl(cyclopentadienyl)rhodium", "formula": "C6H5ORh", "spin": "singlet", "spins_tried": ["singlet", "triplet"], "electronic_energies_of_other_low_spins_over_this_one_kJ_per_mol": {"triplet": {"ωB97M-V": 8.7, "PBE0-D3(BJ)": 3.5, "r²SCAN-D4": 1.0, "ωB97M(2)": 16.2}}, "starts_relaxed": {"by the learned potential": 82, "by DFT, until clearly higher": 2}, "in_PBE0-D3(BJ)": {"bonds_to_the_centre": [{"ligand": "Cp", "count": 1, "binds": "by 5 of its 5 possible donor atoms", "distances_Å": {"Rh–C": [2.115, 2.259, 2.259, 2.307, 2.308]}, "sum_of_those_bonds'_orders": 1.35, "ligand's_intrinsic_charge_e": -0.33}, {"ligand": "CO", "count": 1, "distances_Å": {"Rh–C": 1.829}, "bond_order": 1.17, "relaxed_force_constant_N_per_m": 320, "ligand's_intrinsic_charge_e": -0.15}], "angles_degrees": {"C–Rh–Cp": [137]}, "centre's_charge_e": {"intrinsic": 0.49, "Bader": 0.39}, "dipole_moment_D": 2.36, "highest_filled_level_eV": -5.4, "orbital_gap_eV": 2.83, "zero_point_energy_kJ_per_mol": 239.7, "entropy_at_298_K_J_per_mol_K": 364, "strongest_harmonic_infrared_bands_[cm⁻¹,km/mol]": [[565, 19], [788, 72], [1030, 21], [1388, 12], [2065, 1076]], "atoms_Å": "Rh 0.000 0.000 0.000; C 1.709 1.435 -0.586; C 0.484 2.105 -0.661; C -0.117 2.011 0.646; C 0.835 1.415 1.550; C 1.925 1.011 0.772; H 2.392 1.267 -1.405; H 0.049 2.567 -1.531; H -1.059 2.452 0.933; H 0.705 1.276 2.610; H 2.794 0.477 1.127; C -1.739 -0.560 0.103; O -2.834 -0.896 0.172"}}, {"species": "C2H4", "name": "ethylene", "formula": "C2H4", "smiles": "C=C", "spin": "singlet"}], "notes_on_the_results": {"doubts": ["The DFT code warned of RhCp(CO) in r²SCAN-D4 (changed spin), so that method's value is less sure.", "In ωB97M-V the triplet of RhCp(CO) is only 9 kJ/mol higher, which is too little to be sure of its spin."]}, "run_times": ["search over shapes, conformers and spins, with the learned potential OrbMol-v2, 3 runs (6 to 19 atoms): 14 to 182 s each on 4 vCPUs (AMD EPYC).", "PBE0-D3(BJ) relaxations and vibrations, in the DFT code, 2 runs (13 to 19 atoms): 292 to 498 s each on 8 vCPUs (AMD EPYC).", "single points in four functionals, with PBE0's charges and bond orders, in the DFT code, 3 runs (13 to 19 atoms): 153 to 234 s each on 8 vCPUs (AMD EPYC).", "PBE0-D3(BJ) relaxations and vibrations, in the DFT code (6 atoms): 10 s on 4 vCPUs (AMD EPYC).", "single points in four functionals, with PBE0's charges and bond orders, in the DFT code (6 atoms): 17 s on 4 vCPUs (AMD EPYC).", "PBE0 single points without and with spin–orbit coupling, in the DFT code (19 atoms): 17 s on 8 vCPUs (AMD EPYC).", "CCSD(T) in a triple-zeta basis, and MP2 in a quadruple-zeta one, in the DFT code (19 atoms): 392 s on 32 vCPUs (AMD EPYC).", "PBE0 single points without and with spin–orbit coupling, in the DFT code, 2 runs (6 to 13 atoms): 3 to 126 s each on 4 vCPUs (AMD EPYC).", "CCSD(T) in a triple-zeta basis, and MP2 in a quadruple-zeta one, in the DFT code (13 atoms): 193 s on 16 vCPUs (AMD EPYC).", "CCSD(T) in a triple-zeta basis, and MP2 in a quadruple-zeta one, in the DFT code (6 atoms): 5 s on 4 vCPUs (AMD EPYC).", "PBE0-D3(BJ) single points of the two unrelaxed fragments, in the DFT code (13 atoms): 32 s on 8 vCPUs (AMD EPYC)."]}